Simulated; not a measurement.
{"formula": "Hf6CrGa2", "space_group": "P-62m", "property": "magnetic ground state among collinear orders", "method": {"name": "r²SCAN", "program": "dft", "known_error": "On metals of V to Ni other than oxides and halides in our tests, it told rightly whether a magnet has a net moment or is an antiferromagnet in 82 of 96, made strong magnets' net moments 14% too large on average, and gave moments to 13 of 22 that have no magnetic order. Its competing phases and elements may have used any of our builds. Put on one zero, their energies agreed within 0.13 meV per atom in nine of ten, but about one magnetic run in fifty ended in another state."}, "notes": ["The moments are spins alone, and a site's is that within a sphere whose radius is about 0.4 of its atom's shortest bond.", "A label such as Hf1 counts that element's sites, in the structure's order.", "The values with spin–orbit coupling rest on a further run, with no atom moved and the spins started along c. All the others leave it out.", "r²SCAN puts the magnetic metals Cr, Fe and Co too low in energy beside many of their compounds, so one that has been made can seem unstable, most of all where that element is among its competing phases.", "Plain r²SCAN's moments in the antiferromagnetic metals that we tested were about right where the measured ones are large, but 1 to 2 μB too high where those are about 2 μB or less. Plain r²SCAN also gives moments, small or large, to many metals that have no magnetic order."], "caution": "Some of these results are doubtful; see the notes after them.", "structure": {"cell": {"a": 7.719, "c": 3.433}, "sites": [["Hf", "3f", 0.3931, 0, 0], ["Hf", "3g", 0.739, 0, 0.5], ["Cr", "1a", 0, 0, 0], ["Ga", "2d", "1/3", "2/3", 0.5]], "relaxed_in": "r²SCAN", "starting_structure": "a calculated one from the Alexandria database"}, "values": {"magnetic_order": "antiferromagnetic", "kind_of_order_is_decided_in_this_method": true, "net_moment_μB_per_formula_unit": 0.0, "site_moments_μB": {"Hf1": [0.31, -0.31, 0.26, -0.26], "Cr": [2.41, -2.41]}, "with_spin_orbit": {"sizes_of_spin_moments_μB": {"Hf": {"from": 0.0, "to": 0.3}, "Cr": 2.42}}, "without_it_on_the_same_k_points": {"sizes_of_spin_moments_μB": {"Hf": {"from": 0.0, "to": 0.31}, "Cr": 2.42}}, "list_of_orders": [{"order": "the ground state's order (spins opposed in all of the Cr–Cr pairs at 3.43 Å and 2/3 at 7.72 Å)", "energy_meV_per_magnetic_atom": -232}, {"order": "spins opposed in all of the Cr–Cr pairs at 3.43 Å and none at 7.72 Å", "energy_meV_per_magnetic_atom": -167}, {"order": "spins opposed in half of the Cr–Cr pairs at 3.43 Å and 2/3 at 7.72 Å", "energy_meV_per_magnetic_atom": -102}, {"order": "spins opposed in none of the Cr–Cr pairs at 3.43 Å and 2/3 at 7.72 Å (1.8 μB on Cr)", "energy_meV_per_magnetic_atom": -12.8}, {"order": "parallel spins (1.7 μB on Cr)", "energy_meV_per_magnetic_atom": 0}]}, "ground_state": {"method": "r²SCAN", "program": "dft", "energy_above_hull_meV_per_atom": 70}, "notes_on_the_results": {"notes": ["By their coarse meshes of k-points, the list's energies can be several meV off.", "Spins are opposed in all of the Cr–Cr pairs at 3.43 Å. The spins form alternating (101) layers, 3.1 Å apart.", "This is the lowest state found from 18 collinear starts. The list's distances and energies, per Cr, are from rougher runs with fewer k-points, on one structure close to the final one. With the two compared states relaxed and with the full k-points, this state lies 145 meV per Cr below parallel spins."]}}